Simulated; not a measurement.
{"formula": "MnSbO2At", "space_group": "P2_1/m", "property": "Mössbauer parameters", "of": {"nucleus": "121Sb"}, "method": {"name": "r²SCAN+rVV10", "program": "dft", "known_error": "In our tests its isomer shifts missed 16 measured ones by 0.5 mm/s on average, and its quadrupole couplings missed 83 measured ones of various elements, three of them Sb's, by 10% in the median."}, "notes": ["The parameters are for atoms at rest. Velocities are for the γ ray of 37.13 keV. The coupling is eQVzz, for the ground level's tabulated quadrupole moment Q of −543 mb (Stone, IAEA, INDC(NDS)-0833, 2021).", "The hyperfine field rests on the calculated magnetic order, leaves out its orbital and dipolar parts, and isn't given as a value. At Sb in Pd₂MnSb it was 15% too large (Phys. Rev. C 13, OSTI 7362589).", "The isomer shift is against InSb, from the density at the nucleus by a straight line that is fitted to the measured shifts of 16 sites. In our tests that line put InSb itself at +0.47 mm/s, and not at zero. How well it ranks similar crystals hasn't been tested.", "Spin–orbit coupling is left out, which can move the gradients at and beside Sb and At. In our tests it moved some heavy elements' by next to nothing, and Bi's in Bi₂Se₃ by over half.", "The gradients are those of the magnetic state, whose order, uneven filling of the orbitals or slight distortion can give a site a gradient or an asymmetry that the structure's symmetry forbids.", "The remaining notes are on the crystal's structure and ground state.", "Nearly all the compounds of At from which the hull is built are copies of like elements' compounds, so a missing competing phase is likelier than usual.", "Spin–orbit coupling, left out unless a result names it, is strong in At. In our r²SCAN tests it raised four astatides' formation energies by 0.2 eV per At atom, lowered KAtF₄'s by as much, and narrowed the astatides' gaps by up to 0.9 eV.", "Without a U, the gap in r²SCAN+rVV10 of a compound with moments on an open d shell can be several times too narrow.", "With spin–orbit coupling a gap in r²SCAN+rVV10 is usually too narrow, so it needn't be nearer the real one than the gap without.", "r²SCAN+rVV10 can choose the wrong magnetic order, or give one to a crystal that really has none."], "caution": "The crystal's structure or ground state is in some doubt; see the notes after the results.", "structure": {"cell": {"a": 7.191, "b": 4.099, "c": 7.353, "beta": 92.3}, "sites": [["Mn", "2e", 0.132, 0.25, 0.0885], ["Sb", "2e", 0.6183, 0.25, 0.1595], ["O", "2e", 0.4021, 0.25, 0.9558], ["O", "2e", 0.8502, 0.25, 0.0096], ["At", "2e", 0.236, 0.25, 0.4513]], "relaxed_in": "r²SCAN+rVV10", "starting_structure": "a guess, made by putting other elements into another crystal's structure, with its cell estimated from like compounds, by learned potentials and a fit to DFT's volumes"}, "values": {"sites": {"Sb": {"isomer_shift_mm_per_s": -5.85, "quadrupole_coupling_mm_per_s": 11.29, "Vzz_1e21_V_per_m2": -25.8, "asymmetry": 0.53, "Vzz_axis": "at 42° to its shortest bond (to O)", "contact_hyperfine_field_T": null}}}, "ground_state": {"method": "r²SCAN+rVV10", "program": "dft", "energy_above_hull_meV_per_atom": 97, "magnetic_order": "antiferromagnetic"}, "notes_on_the_results": {"notes": ["At Sb the calculation gives a contact hyperfine field of size 0.8 T.", "By Löwdin's projections, Sb's valence shell holds 1.78 s and 1.92 p electrons, of which the p orbital along the axis of Vzz holds 0.78 electrons, and the two across it 0.57 each on average. These counts move charge from anions to cations, so they compare only between sites with like neighbours, and to about 0.03 electron. In our tests such counts followed large changes of a gradient, but not always those of about 10%. In a few test crystals an s electron was worth about −19 mm/s of shift, and a p electron +1.", "The remaining notes are on the crystal's structure and ground state.", "In its magnetic order, a distortion strains the crystal by up to 0.4% and shifts atoms by up to 0.03 Å, which is averaged out in the structure that is given.", "The ground state's band edges weren't searched for again with spin–orbit coupling, so its gap with that may be too wide."]}, "run_times": {"this_property": ["r²SCAN+rVV10 single point with electric field gradients (20 atoms, 120 k-points, spin-polarised): 74 s on 16 vCPUs (Intel Xeon).", "r²SCAN+rVV10 single point (20 atoms, 120 k-points, spin-polarised): 96 s on 16 vCPUs (Intel Xeon).", "Together these used 45 vCPU-minutes."]}}